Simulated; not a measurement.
{"material": "amorphous Zr₀.₆Si₀.₄O₂ on GaN", "family": "amorphous insulators on GaN and silicon carbide", "design": {"channel": "GaN", "host": "Zr", "guest": "Si", "share": 0.4, "nitrogen": 0}, "what": "one periodic stack of amorphous Zr₀.₆Si₀.₄O₂ and GaN(0001), with two interfaces", "formula": "Ga120Zr22H18N120O83Si15", "method": "Quenched from the melt with the learned potential PET-MAD, and partly relaxed in r²SCAN with the channel's inner planes held. The barriers use this stack's line-up, HSE06 edges for the channel, and dielectric-dependent PBE0 edges for the vibrating glass. The channel is two mirrored halves, whose backs are capped with hydrogen and face each other across a gap.", "check_against_measurements": {"summary": "Barriers for holes were compared with 18 photoemission values from three groups, mostly of simple oxides on GaN. A change of insulator within one group's values was 0.63 eV off, against 1.03 eV for predicting no change, but among the metal oxides alone it was hardly better than predicting no change. Barriers for electrons failed the same check (1.6 eV off, no better than no change), and oxynitrides, the interface's own dipole and the other properties are unchecked.", "properties": {"barrier for holes": {"bar": "missed, with an error in a change of 0.63 eV, where 0.5 was allowed and predicting no change gives 1.03", "least_change_taken_as_resolved": "0.65 eV"}}, "failed": {"barrier for electrons": "an error in a change of 1.63 eV, against a bar of 0.50 and 1.60 for predicting no change"}}, "caveats": ["The hybrid's gaps of these glasses can miss those of real films by about 2 eV either way. Silica's is 9.9 eV against a measured 8.9 (Afanas'ev and Stesmans, 2000), and MgO's barriers on GaN are 2.3 eV for holes and 0.1 for electrons, against a measured 1.2 and 2.8 (Supardan and colleagues, 2019)."], "caution": "Some of these results are doubtful; see the notes after them.", "against_photoemission": "This very pair wasn't compared. In the check's ZrO₂ on GaN, the insulator's conduction edge over the channel's valence edge is 0.32 eV below one group's measured value, and the barrier for holes is 0.75 eV above one group's measured value. This design may miss by another amount.", "quench_ps": 13.8, "barriers_ev": {"electrons": 2.018, "holes": 1.556}, "r2scan_gap_at_one_k_point_ev": 2.375, "largest_force_left_ev_angstrom": 0.109, "structure_from_learned_potential": {"lattice_angstrom": [[9.567, 5.524, 0.0], [-9.567, 5.524, 0.0], [0.0, 0.0, 46.607]], "sites_fractional": [["Ga", 0.9962, 0.5005, 0.6018], ["Ga", 0.1632, 0.8371, 0.6022], ["Ga", 0.9905, 0.9947, 0.6023], ["Ga", 0.1602, 0.3306, 0.6006], ["Ga", 0.3283, 0.6635, 0.6024], ["Ga", 0.3269, 0.1647, 0.6038], ["Ga", 0.4954, 0.4937, 0.5978], ["Ga", 0.6617, 0.833, 0.5991], ["Ga", 0.4976, 0.0057, 0.6067], ["Ga", 0.671, 0.3346, 0.6011], ["Ga", 0.8349, 0.666, 0.6009], ["Ga", 0.8287, 0.1642, 0.6029], ["N", 0.1665, 0.6713, 0.5886], ["N", 0.3339, 0.0039, 0.5892], ["N", 0.1603, 0.1621, 0.5892], ["N", 0.3298, 0.4987, 0.587], ["N", 0.4931, 0.8346, 0.5898], ["N", 0.4972, 0.3264, 0.5884], ["N", 0.6642, 0.6646, 0.5882], ["N", 0.8294, 0.9981, 0.5872], ["N", 0.6629, 0.1634, 0.5887], ["N", 0.834, 0.5016, 0.5865], ["N", 0.9971, 0.8355, 0.5872], ["N", 0.9925, 0.3302, 0.5878], ["Ga", 0.1666, 0.6677, 0.5467], ["Ga", 0.3343, 0.0009, 0.5473], ["Ga", 0.166, 0.1655, 0.5467], ["Ga", 0.3322, 0.5002, 0.5456], ["Ga", 0.4979, 0.8342, 0.547], ["Ga", 0.4996, 0.3308, 0.5462], ["Ga", 0.6674, 0.6668, 0.5459], ["Ga", 0.834, 0.0008, 0.5459], ["Ga", 0.6659, 0.1652, 0.547], ["Ga", 0.8339, 0.5002, 0.5457], ["Ga", 0.0002, 0.8341, 0.5461], ["Ga", 0.9981, 0.3326, 0.5464], ["N", 0.0, 0.5, 0.5325], ["N", 0.1667, 0.8333, 0.5325], ["N", 0.0, 0.0, 0.5325], ["N", 0.1667, 0.3333, 0.5325], ["N", 0.3333, 0.6667, 0.5325], ["N", 0.3333, 0.1667, 0.5325], ["N", 0.5, 0.5, 0.5325], ["N", 0.6667, 0.8333, 0.5325], ["N", 0.5, 0.0, 0.5325], ["N", 0.6667, 0.3333, 0.5325], ["N", 0.8333, 0.6667, 0.5325], ["N", 0.8333, 0.1667, 0.5325], ["Ga", 0.0, 0.5, 0.4906], ["Ga", 0.1667, 0.8333, 0.4906], ["Ga", 0.0, 0.0, 0.4906], ["Ga", 0.1667, 0.3333, 0.4906], ["Ga", 0.3333, 0.6667, 0.4906], ["Ga", 0.3333, 0.1667, 0.4906], ["Ga", 0.5, 0.5, 0.4906], ["Ga", 0.6667, 0.8333, 0.4906], ["Ga", 0.5, 0.0, 0.4906], ["Ga", 0.6667, 0.3333, 0.4906], ["Ga", 0.8333, 0.6667, 0.4906], ["Ga", 0.8333, 0.1667, 0.4906], ["N", 0.1667, 0.6667, 0.4768], ["N", 0.3333, 1.0, 0.4768], ["N", 0.1667, 0.1667, 0.4768], ["N", 0.3333, 0.5, 0.4768], ["N", 0.5, 0.8333, 0.4768], ["N", 0.5, 0.3333, 0.4768], ["N", 0.6667, 0.6667, 0.4768], ["N", 0.8333, 1.0, 0.4768], ["N", 0.6667, 0.1667, 0.4768], ["N", 0.8333, 0.5, 0.4768], ["N", 0.0, 0.8333, 0.4768], ["N", 1.0, 0.3333, 0.4768], ["Ga", 0.1667, 0.6667, 0.4348], ["Ga", 0.3333, 1.0, 0.4348], ["Ga", 0.1667, 0.1667, 0.4348], ["Ga", 0.3333, 0.5, 0.4348], ["Ga", 0.5, 0.8333, 0.4348], ["Ga", 0.5, 0.3333, 0.4348], ["Ga", 0.6667, 0.6667, 0.4348], ["Ga", 0.8333, 1.0, 0.4348], ["Ga", 0.6667, 0.1667, 0.4348], ["Ga", 0.8333, 0.5, 0.4348], ["Ga", 0.0, 0.8333, 0.4348], ["Ga", 1.0, 0.3333, 0.4348], ["N", 0.0, 0.5, 0.4211], ["N", 0.1667, 0.8333, 0.4211], ["N", 0.0, 0.0, 0.4211], ["N", 0.1667, 0.3333, 0.4211], ["N", 0.3333, 0.6667, 0.4211], ["N", 0.3333, 0.1667, 0.4211], ["N", 0.5, 0.5, 0.4211], ["N", 0.6667, 0.8333, 0.4211], ["N", 0.5, 0.0, 0.4211], ["N", 0.6667, 0.3333, 0.4211], ["N", 0.8333, 0.6667, 0.4211], ["N", 0.8333, 0.1667, 0.4211], ["Ga", 0.0, 0.5, 0.3791], ["Ga", 0.1667, 0.8333, 0.3791], ["Ga", 0.0, 0.0, 0.3791], ["Ga", 0.1667, 0.3333, 0.3791], ["Ga", 0.3333, 0.6667, 0.3791], ["Ga", 0.3333, 0.1667, 0.3791], ["Ga", 0.5, 0.5, 0.3791], ["Ga", 0.6667, 0.8333, 0.3791], ["Ga", 0.5, 0.0, 0.3791], ["Ga", 0.6667, 0.3333, 0.3791], ["Ga", 0.8333, 0.6667, 0.3791], ["Ga", 0.8333, 0.1667, 0.3791], ["N", 0.1667, 0.6667, 0.3654], ["N", 0.3333, 1.0, 0.3654], ["N", 0.1667, 0.1667, 0.3654], ["N", 0.3333, 0.5, 0.3654], ["N", 0.5, 0.8333, 0.3654], ["N", 0.5, 0.3333, 0.3654], ["N", 0.6667, 0.6667, 0.3654], ["N", 0.8333, 1.0, 0.3654], ["N", 0.6667, 0.1667, 0.3654], ["N", 0.8333, 0.5, 0.3654], ["N", 0.0, 0.8333, 0.3654], ["N", 1.0, 0.3333, 0.3654], ["H", 0.3333, 1.0, 0.3435], ["H", 0.1667, 0.1667, 0.3435], ["H", 0.3333, 0.5, 0.3435], ["H", 0.5, 0.8333, 0.3435], ["H", 0.6667, 0.6667, 0.3435], ["H", 0.6667, 0.1667, 0.3435], ["H", 0.8333, 0.5, 0.3435], ["H", 0.0, 0.8333, 0.3435], ["H", 1.0, 0.3333, 0.3435], ["Ga", 0.0053, 0.5018, 0.002], ["Ga", 0.1768, 0.8335, 0.9958], ["Ga", 0.0072, 0.0071, 0.0003], ["Ga", 0.1695, 0.3342, 0.0035], ["Ga", 0.3394, 0.664, 0.9987], ["Ga", 0.3356, 0.169, 0.9999], ["Ga", 0.5077, 0.5012, 0.0034], ["Ga", 0.6753, 0.8375, 0.9986], ["Ga", 0.5081, 0.0013, 0.0002], ["Ga", 0.6732, 0.339, 0.001], ["Ga", 0.842, 0.6712, 0.999], ["Ga", 0.8401, 0.1715, 0.0013], ["N", 0.1758, 0.6702, 0.0128], ["N", 0.3386, 0.0015, 0.0119], ["N", 0.1714, 0.1679, 0.015], ["N", 0.3393, 0.5017, 0.0153], ["N", 0.5052, 0.8311, 0.0128], ["N", 0.5032, 0.3315, 0.0146], ["N", 0.6756, 0.6704, 0.0133], ["N", 0.839, 0.0036, 0.014], ["N", 0.6721, 0.1712, 0.0137], ["N", 0.8381, 0.5055, 0.0145], ["N", 0.0103, 0.8378, 0.0116], ["N", 0.0053, 0.3369, 0.0155], ["Ga", 0.1688, 0.6682, 0.055], ["Ga", 0.3335, 0.9996, 0.0547], ["Ga", 0.1673, 0.1664, 0.0564], ["Ga", 0.334, 0.5011, 0.0564], ["Ga", 0.5006, 0.8322, 0.0551], ["Ga", 0.5001, 0.3324, 0.0561], ["Ga", 0.6688, 0.668, 0.0555], ["Ga", 0.8339, 0.0002, 0.0557], ["Ga", 0.6673, 0.1674, 0.0557], ["Ga", 0.8337, 0.5011, 0.056], ["Ga", 0.002, 0.8337, 0.0546], ["Ga", 0.0004, 0.3338, 0.0567], ["N", 0.0, 0.5, 0.0695], ["N", 0.1667, 0.8333, 0.0695], ["N", 0.0, 0.0, 0.0695], ["N", 0.1667, 0.3333, 0.0695], ["N", 0.3333, 0.6667, 0.0695], ["N", 0.3333, 0.1667, 0.0695], ["N", 0.5, 0.5, 0.0695], ["N", 0.6667, 0.8333, 0.0695], ["N", 0.5, 0.0, 0.0695], ["N", 0.6667, 0.3333, 0.0695], ["N", 0.8333, 0.6667, 0.0695], ["N", 0.8333, 0.1667, 0.0695], ["Ga", 0.0, 0.5, 0.1114], ["Ga", 0.1667, 0.8333, 0.1114], ["Ga", 0.0, 0.0, 0.1114], ["Ga", 0.1667, 0.3333, 0.1114], ["Ga", 0.3333, 0.6667, 0.1114], ["Ga", 0.3333, 0.1667, 0.1114], ["Ga", 0.5, 0.5, 0.1114], ["Ga", 0.6667, 0.8333, 0.1114], ["Ga", 0.5, 0.0, 0.1114], ["Ga", 0.6667, 0.3333, 0.1114], ["Ga", 0.8333, 0.6667, 0.1114], ["Ga", 0.8333, 0.1667, 0.1114], ["N", 0.1667, 0.6667, 0.1252], ["N", 0.3333, 1.0, 0.1252], ["N", 0.1667, 0.1667, 0.1252], ["N", 0.3333, 0.5, 0.1252], ["N", 0.5, 0.8333, 0.1252], ["N", 0.5, 0.3333, 0.1252], ["N", 0.6667, 0.6667, 0.1252], ["N", 0.8333, 1.0, 0.1252], ["N", 0.6667, 0.1667, 0.1252], ["N", 0.8333, 0.5, 0.1252], ["N", 0.0, 0.8333, 0.1252], ["N", 1.0, 0.3333, 0.1252], ["Ga", 0.1667, 0.6667, 0.1672], ["Ga", 0.3333, 1.0, 0.1672], ["Ga", 0.1667, 0.1667, 0.1672], ["Ga", 0.3333, 0.5, 0.1672], ["Ga", 0.5, 0.8333, 0.1672], ["Ga", 0.5, 0.3333, 0.1672], ["Ga", 0.6667, 0.6667, 0.1672], ["Ga", 0.8333, 1.0, 0.1672], ["Ga", 0.6667, 0.1667, 0.1672], ["Ga", 0.8333, 0.5, 0.1672], ["Ga", 0.0, 0.8333, 0.1672], ["Ga", 1.0, 0.3333, 0.1672], ["N", 0.0, 0.5, 0.1809], ["N", 0.1667, 0.8333, 0.1809], ["N", 0.0, 0.0, 0.1809], ["N", 0.1667, 0.3333, 0.1809], ["N", 0.3333, 0.6667, 0.1809], ["N", 0.3333, 0.1667, 0.1809], ["N", 0.5, 0.5, 0.1809], ["N", 0.6667, 0.8333, 0.1809], ["N", 0.5, 0.0, 0.1809], ["N", 0.6667, 0.3333, 0.1809], ["N", 0.8333, 0.6667, 0.1809], ["N", 0.8333, 0.1667, 0.1809], ["Ga", 0.0, 0.5, 0.2229], ["Ga", 0.1667, 0.8333, 0.2229], ["Ga", 0.0, 0.0, 0.2229], ["Ga", 0.1667, 0.3333, 0.2229], ["Ga", 0.3333, 0.6667, 0.2229], ["Ga", 0.3333, 0.1667, 0.2229], ["Ga", 0.5, 0.5, 0.2229], ["Ga", 0.6667, 0.8333, 0.2229], ["Ga", 0.5, 0.0, 0.2229], ["Ga", 0.6667, 0.3333, 0.2229], ["Ga", 0.8333, 0.6667, 0.2229], ["Ga", 0.8333, 0.1667, 0.2229], ["N", 0.1667, 0.6667, 0.2366], ["N", 0.3333, 1.0, 0.2366], ["N", 0.1667, 0.1667, 0.2366], ["N", 0.3333, 0.5, 0.2366], ["N", 0.5, 0.8333, 0.2366], ["N", 0.5, 0.3333, 0.2366], ["N", 0.6667, 0.6667, 0.2366], ["N", 0.8333, 1.0, 0.2366], ["N", 0.6667, 0.1667, 0.2366], ["N", 0.8333, 0.5, 0.2366], ["N", 0.0, 0.8333, 0.2366], ["N", 1.0, 0.3333, 0.2366], ["H", 0.3333, 1.0, 0.2585], ["H", 0.1667, 0.1667, 0.2585], ["H", 0.3333, 0.5, 0.2585], ["H", 0.5, 0.8333, 0.2585], ["H", 0.6667, 0.6667, 0.2585], ["H", 0.6667, 0.1667, 0.2585], ["H", 0.8333, 0.5, 0.2585], ["H", 0.0, 0.8333, 0.2585], ["H", 1.0, 0.3333, 0.2585], ["O", 0.0373, 0.6091, 0.9091], ["O", 0.6155, 0.1894, 0.8633], ["O", 0.7318, 0.3645, 0.6376], ["Zr", 0.7721, 0.3248, 0.8404], ["Si", 0.879, 0.6708, 0.836], ["Zr", 0.9456, 0.897, 0.7293], ["O", 0.9231, 0.6998, 0.7473], ["O", 0.7505, 0.9158, 0.8057], ["Zr", 0.6438, 0.8623, 0.7246], ["O", 0.1389, 0.4644, 0.686], ["O", 0.9428, 0.6547, 0.807], ["O", 0.6609, 0.4714, 0.9097], ["Si", 0.375, 0.8365, 0.7367], ["Si", 0.3496, 0.0306, 0.8141], ["O", 0.694, 0.3446, 0.8058], ["O", 0.2089, 0.6846, 0.7856], ["O", 0.5364, 0.3148, 0.6743], ["Zr", 0.3859, 0.7535, 0.8059], ["O", 0.7104, 0.1607, 0.7648], ["O", 0.023, 0.2459, 0.9152], ["O", 0.0521, 0.0047, 0.9059], ["O", 0.185, 0.9186, 0.8095], ["O", 0.0452, 0.5164, 0.6392], ["O", 0.2806, 0.2545, 0.7582], ["Zr", 0.873, 0.8576, 0.9371], ["O", 0.8262, 0.9809, 0.7464], ["O", 0.8679, 0.6892, 0.9571], ["Si", 0.8713, 0.208, 0.9299], ["Si", 0.8004, 0.9797, 0.6543], ["Si", 0.1968, 0.3196, 0.7741], ["O", 0.6617, 0.8366, 0.6396], ["O", 0.1658, 0.898, 0.6386], ["O", 0.95, 0.986, 0.6439], ["Zr", 0.6677, 0.6024, 0.8787], ["O", 0.9834, 0.5048, 0.9637], ["O", 0.2054, 0.8259, 0.9565], ["Zr", 0.0761, 0.29, 0.832], ["Zr", 0.0637, 0.4423, 0.8947], ["Si", 0.7113, 0.3676, 0.6713], ["O", 0.4961, 0.9322, 0.7117], ["O", 0.4584, 0.9224, 0.9087], ["O", 0.7319, 0.0674, 0.9189], ["Zr", 0.8247, 0.0945, 0.7838], ["O", 0.1013, 0.0653, 0.7098], ["Si", 0.8461, 0.6671, 0.671], ["O", 0.2331, 0.9033, 0.8897], ["O", 0.7049, 0.24, 0.6887], ["O", 0.733, 0.6862, 0.7822], ["O", 0.7277, 0.8471, 0.9608], ["O", 0.3399, 0.3975, 0.9217], ["O", 0.3762, 0.4295, 0.6845], ["O", 0.3305, 0.1862, 0.9599], ["O", 0.8059, 0.1154, 0.641], ["Zr", 0.133, 0.9949, 0.6685], ["O", 0.3453, 0.1867, 0.9029], ["O", 0.3397, 0.6197, 0.9588], ["O", 0.4376, 0.9486, 0.8171], ["Zr", 0.2389, 0.7737, 0.9188], ["O", 0.289, 0.907, 0.7495], ["O", 0.0746, 0.1254, 0.8473], ["O", 0.036, 0.2007, 0.7838], ["O", 0.875, 0.2027, 0.9635], ["O", 0.2095, 0.4144, 0.8668], ["Zr", 0.0953, 0.7755, 0.7781], ["O", 0.5165, 0.6764, 0.8075], ["Si", 0.3364, 0.578, 0.8698], ["Zr", 0.4357, 0.0817, 0.8846], ["Zr", 0.5032, 0.0887, 0.686], ["Si", 0.7529, 0.6245, 0.7523], ["O", 0.0298, 0.0305, 0.9602], ["O", 0.546, 0.989, 0.9628], ["O", 0.3238, 0.6205, 0.643], ["O", 0.816, 0.5194, 0.6849], ["O", 0.3354, 0.09, 0.8463], ["Zr", 0.6051, 0.264, 0.7671], ["Zr", 0.1229, 0.9908, 0.8654], ["O", 0.4859, 0.5893, 0.8738], ["O", 0.7759, 0.766, 0.9006], ["O", 0.1957, 0.3429, 0.9641], ["O", 0.4163, 0.1427, 0.7882], ["O", 0.2725, 0.6136, 0.8993], ["Si", 0.416, 0.3449, 0.6612], ["O", 0.6702, 0.4594, 0.7509], ["O", 0.4854, 0.1775, 0.7305], ["O", 0.3267, 0.6737, 0.8453], ["O", 0.3042, 0.1983, 0.645], ["O", 0.7631, 0.9473, 0.6883], ["O", 0.7977, 0.5291, 0.856], ["O", 0.4858, 0.6842, 0.7034], ["O", 0.8629, 0.3408, 0.9159], ["Zr", 0.174, 0.1772, 0.9307], ["O", 0.6963, 0.6596, 0.6737], ["O", 0.6747, 0.3754, 0.9616], ["O", 0.9798, 0.4009, 0.857], ["O", 0.8848, 0.6797, 0.638], ["O", 0.1571, 0.3465, 0.6392], ["Si", 0.1592, 0.4831, 0.652], ["O", 0.4875, 0.4857, 0.9635], ["Zr", 0.2786, 0.0936, 0.7378], ["Zr", 0.5234, 0.6469, 0.6639], ["Si", 0.5783, 0.0351, 0.9305], ["O", 0.9865, 0.8008, 0.8554], ["O", 0.4906, 0.0285, 0.6456], ["Si", 0.6812, 0.7485, 0.807], ["O", 0.5554, 0.1693, 0.9232], ["O", 0.2423, 0.3923, 0.8058], ["O", 0.7215, 0.7229, 0.7297], ["O", 0.2979, 0.0323, 0.6932], ["O", 0.2637, 0.6892, 0.7233], ["O", 0.4866, 0.821, 0.7583], ["O", 0.7413, 0.7002, 0.8354], ["Si", 0.3418, 0.4768, 0.9515], ["Zr", 0.5011, 0.3249, 0.9346], ["O", 0.8636, 0.2158, 0.8205], ["Zr", 0.2806, 0.5229, 0.715], ["Zr", 0.8573, 0.5095, 0.9369], ["O", 0.4901, 0.4743, 0.6376], ["O", 0.1981, 0.4292, 0.751], ["O", 0.9648, 0.8074, 0.6884], ["O", 0.091, 0.9515, 0.759]]}, "structure_after_r2scan": {"lattice_angstrom": [[9.567, 5.524, 0.0], [-9.567, 5.524, 0.0], [0.0, 0.0, 46.607]], "sites_fractional": [["Ga", 0.9955, 0.4997, 0.6016], ["Ga", 0.1619, 0.8359, 0.6024], ["Ga", 0.9887, 0.9938, 0.6024], ["Ga", 0.1587, 0.3298, 0.6007], ["Ga", 0.327, 0.6625, 0.6023], ["Ga", 0.3251, 0.1642, 0.6038], ["Ga", 0.4939, 0.4928, 0.5982], ["Ga", 0.6604, 0.8316, 0.5992], ["Ga", 0.4959, 0.0043, 0.6069], ["Ga", 0.6694, 0.3334, 0.601], ["Ga", 0.8335, 0.6648, 0.6009], ["Ga", 0.8268, 0.163, 0.6031], ["N", 0.1658, 0.6707, 0.5885], ["N", 0.3325, 0.0032, 0.5895], ["N", 0.1587, 0.1612, 0.5893], ["N", 0.3288, 0.4978, 0.587], ["N", 0.4922, 0.8337, 0.59], ["N", 0.4957, 0.3258, 0.5885], ["N", 0.6627, 0.6634, 0.5883], ["N", 0.8279, 0.9971, 0.5874], ["N", 0.6615, 0.1622, 0.5889], ["N", 0.8327, 0.5006, 0.5867], ["N", 0.9957, 0.8345, 0.5874], ["N", 0.991, 0.329, 0.5879], ["Ga", 0.1666, 0.6677, 0.5467], ["Ga", 0.3342, 0.0008, 0.5474], ["Ga", 0.1657, 0.1655, 0.5468], ["Ga", 0.3321, 0.5001, 0.5457], ["Ga", 0.4978, 0.8343, 0.5471], ["Ga", 0.4994, 0.3308, 0.5463], ["Ga", 0.6672, 0.6666, 0.546], ["Ga", 0.8337, 0.0007, 0.546], ["Ga", 0.6657, 0.165, 0.5471], ["Ga", 0.8339, 0.5002, 0.5457], ["Ga", 0.0, 0.834, 0.5461], ["Ga", 0.9979, 0.3324, 0.5464], ["N", 0.0, 0.5, 0.5325], ["N", 0.1667, 0.8333, 0.5325], ["N", 0.0, 0.0, 0.5325], ["N", 0.1667, 0.3333, 0.5325], ["N", 0.3333, 0.6667, 0.5325], ["N", 0.3333, 0.1667, 0.5325], ["N", 0.5, 0.5, 0.5325], ["N", 0.6667, 0.8333, 0.5325], ["N", 0.5, 0.0, 0.5325], ["N", 0.6667, 0.3333, 0.5325], ["N", 0.8333, 0.6667, 0.5325], ["N", 0.8333, 0.1667, 0.5325], ["Ga", 0.0, 0.5, 0.4906], ["Ga", 0.1667, 0.8333, 0.4906], ["Ga", 0.0, 0.0, 0.4906], ["Ga", 0.1667, 0.3333, 0.4906], ["Ga", 0.3333, 0.6667, 0.4906], ["Ga", 0.3333, 0.1667, 0.4906], ["Ga", 0.5, 0.5, 0.4906], ["Ga", 0.6667, 0.8333, 0.4906], ["Ga", 0.5, 0.0, 0.4906], ["Ga", 0.6667, 0.3333, 0.4906], ["Ga", 0.8333, 0.6667, 0.4906], ["Ga", 0.8333, 0.1667, 0.4906], ["N", 0.1667, 0.6667, 0.4768], ["N", 0.3333, 1.0, 0.4768], ["N", 0.1667, 0.1667, 0.4768], ["N", 0.3333, 0.5, 0.4768], ["N", 0.5, 0.8333, 0.4768], ["N", 0.5, 0.3333, 0.4768], ["N", 0.6667, 0.6667, 0.4768], ["N", 0.8333, 1.0, 0.4768], ["N", 0.6667, 0.1667, 0.4768], ["N", 0.8333, 0.5, 0.4768], ["N", 0.0, 0.8333, 0.4768], ["N", 1.0, 0.3333, 0.4768], ["Ga", 0.1667, 0.6667, 0.4348], ["Ga", 0.3333, 1.0, 0.4348], ["Ga", 0.1667, 0.1667, 0.4348], ["Ga", 0.3333, 0.5, 0.4348], ["Ga", 0.5, 0.8333, 0.4348], ["Ga", 0.5, 0.3333, 0.4348], ["Ga", 0.6667, 0.6667, 0.4348], ["Ga", 0.8333, 1.0, 0.4348], ["Ga", 0.6667, 0.1667, 0.4348], ["Ga", 0.8333, 0.5, 0.4348], ["Ga", 0.0, 0.8333, 0.4348], ["Ga", 1.0, 0.3333, 0.4348], ["N", 0.0, 0.5, 0.4211], ["N", 0.1667, 0.8333, 0.4211], ["N", 0.0, 0.0, 0.4211], ["N", 0.1667, 0.3333, 0.4211], ["N", 0.3333, 0.6667, 0.4211], ["N", 0.3333, 0.1667, 0.4211], ["N", 0.5, 0.5, 0.4211], ["N", 0.6667, 0.8333, 0.4211], ["N", 0.5, 0.0, 0.4211], ["N", 0.6667, 0.3333, 0.4211], ["N", 0.8333, 0.6667, 0.4211], ["N", 0.8333, 0.1667, 0.4211], ["Ga", 0.0, 0.5, 0.3791], ["Ga", 0.1667, 0.8333, 0.3791], ["Ga", 0.0, 0.0, 0.3791], ["Ga", 0.1667, 0.3333, 0.3791], ["Ga", 0.3333, 0.6667, 0.3791], ["Ga", 0.3333, 0.1667, 0.3791], ["Ga", 0.5, 0.5, 0.3791], ["Ga", 0.6667, 0.8333, 0.3791], ["Ga", 0.5, 0.0, 0.3791], ["Ga", 0.6667, 0.3333, 0.3791], ["Ga", 0.8333, 0.6667, 0.3791], ["Ga", 0.8333, 0.1667, 0.3791], ["N", 0.1667, 0.6667, 0.3654], ["N", 0.3333, 1.0, 0.3654], ["N", 0.1667, 0.1667, 0.3654], ["N", 0.3333, 0.5, 0.3654], ["N", 0.5, 0.8333, 0.3654], ["N", 0.5, 0.3333, 0.3654], ["N", 0.6667, 0.6667, 0.3654], ["N", 0.8333, 1.0, 0.3654], ["N", 0.6667, 0.1667, 0.3654], ["N", 0.8333, 0.5, 0.3654], ["N", 0.0, 0.8333, 0.3654], ["N", 1.0, 0.3333, 0.3654], ["H", 0.3333, 1.0, 0.3435], ["H", 0.1667, 0.1667, 0.3435], ["H", 0.3333, 0.5, 0.3435], ["H", 0.5, 0.8333, 0.3435], ["H", 0.6667, 0.6667, 0.3435], ["H", 0.6667, 0.1667, 0.3435], ["H", 0.8333, 0.5, 0.3435], ["H", 0.0, 0.8333, 0.3435], ["H", 1.0, 0.3333, 0.3435], ["Ga", 0.0032, 0.5013, 0.0017], ["Ga", 0.1751, 0.8329, 0.9958], ["Ga", 0.0059, 0.0065, 0.0001], ["Ga", 0.1681, 0.3336, 0.0034], ["Ga", 0.3378, 0.6634, 0.9987], ["Ga", 0.3339, 0.1683, 0.9998], ["Ga", 0.506, 0.5007, 0.0032], ["Ga", 0.6739, 0.8374, 0.9986], ["Ga", 0.5066, 0.0007, 0.0003], ["Ga", 0.6712, 0.3382, 0.0008], ["Ga", 0.8406, 0.6708, 0.9989], ["Ga", 0.8384, 0.1708, 0.0013], ["N", 0.1742, 0.6694, 0.0128], ["N", 0.3374, 0.0009, 0.012], ["N", 0.17, 0.1675, 0.015], ["N", 0.338, 0.5011, 0.0152], ["N", 0.504, 0.8307, 0.0129], ["N", 0.5018, 0.3313, 0.0146], ["N", 0.6741, 0.67, 0.0133], ["N", 0.8381, 0.0034, 0.014], ["N", 0.6707, 0.1706, 0.0138], ["N", 0.8365, 0.5052, 0.0145], ["N", 0.009, 0.8374, 0.0117], ["N", 0.004, 0.3366, 0.0154], ["Ga", 0.1684, 0.6679, 0.0549], ["Ga", 0.3332, 0.9995, 0.0547], ["Ga", 0.167, 0.1663, 0.0563], ["Ga", 0.3338, 0.5009, 0.0564], ["Ga", 0.5004, 0.8321, 0.0551], ["Ga", 0.4999, 0.3323, 0.0561], ["Ga", 0.6687, 0.668, 0.0554], ["Ga", 0.8339, 0.0002, 0.0556], ["Ga", 0.667, 0.1674, 0.0557], ["Ga", 0.8333, 0.501, 0.0559], ["Ga", 0.0018, 0.8337, 0.0545], ["Ga", 0.0002, 0.3339, 0.0565], ["N", 0.0, 0.5, 0.0695], ["N", 0.1667, 0.8333, 0.0695], ["N", 0.0, 0.0, 0.0695], ["N", 0.1667, 0.3333, 0.0695], ["N", 0.3333, 0.6667, 0.0695], ["N", 0.3333, 0.1667, 0.0695], ["N", 0.5, 0.5, 0.0695], ["N", 0.6667, 0.8333, 0.0695], ["N", 0.5, 0.0, 0.0695], ["N", 0.6667, 0.3333, 0.0695], ["N", 0.8333, 0.6667, 0.0695], ["N", 0.8333, 0.1667, 0.0695], ["Ga", 0.0, 0.5, 0.1114], ["Ga", 0.1667, 0.8333, 0.1114], ["Ga", 0.0, 0.0, 0.1114], ["Ga", 0.1667, 0.3333, 0.1114], ["Ga", 0.3333, 0.6667, 0.1114], ["Ga", 0.3333, 0.1667, 0.1114], ["Ga", 0.5, 0.5, 0.1114], ["Ga", 0.6667, 0.8333, 0.1114], ["Ga", 0.5, 0.0, 0.1114], ["Ga", 0.6667, 0.3333, 0.1114], ["Ga", 0.8333, 0.6667, 0.1114], ["Ga", 0.8333, 0.1667, 0.1114], ["N", 0.1667, 0.6667, 0.1252], ["N", 0.3333, 1.0, 0.1252], ["N", 0.1667, 0.1667, 0.1252], ["N", 0.3333, 0.5, 0.1252], ["N", 0.5, 0.8333, 0.1252], ["N", 0.5, 0.3333, 0.1252], ["N", 0.6667, 0.6667, 0.1252], ["N", 0.8333, 1.0, 0.1252], ["N", 0.6667, 0.1667, 0.1252], ["N", 0.8333, 0.5, 0.1252], ["N", 0.0, 0.8333, 0.1252], ["N", 1.0, 0.3333, 0.1252], ["Ga", 0.1667, 0.6667, 0.1672], ["Ga", 0.3333, 1.0, 0.1672], ["Ga", 0.1667, 0.1667, 0.1672], ["Ga", 0.3333, 0.5, 0.1672], ["Ga", 0.5, 0.8333, 0.1672], ["Ga", 0.5, 0.3333, 0.1672], ["Ga", 0.6667, 0.6667, 0.1672], ["Ga", 0.8333, 1.0, 0.1672], ["Ga", 0.6667, 0.1667, 0.1672], ["Ga", 0.8333, 0.5, 0.1672], ["Ga", 0.0, 0.8333, 0.1672], ["Ga", 1.0, 0.3333, 0.1672], ["N", 0.0, 0.5, 0.1809], ["N", 0.1667, 0.8333, 0.1809], ["N", 0.0, 0.0, 0.1809], ["N", 0.1667, 0.3333, 0.1809], ["N", 0.3333, 0.6667, 0.1809], ["N", 0.3333, 0.1667, 0.1809], ["N", 0.5, 0.5, 0.1809], ["N", 0.6667, 0.8333, 0.1809], ["N", 0.5, 0.0, 0.1809], ["N", 0.6667, 0.3333, 0.1809], ["N", 0.8333, 0.6667, 0.1809], ["N", 0.8333, 0.1667, 0.1809], ["Ga", 0.0, 0.5, 0.2229], ["Ga", 0.1667, 0.8333, 0.2229], ["Ga", 0.0, 0.0, 0.2229], ["Ga", 0.1667, 0.3333, 0.2229], ["Ga", 0.3333, 0.6667, 0.2229], ["Ga", 0.3333, 0.1667, 0.2229], ["Ga", 0.5, 0.5, 0.2229], ["Ga", 0.6667, 0.8333, 0.2229], ["Ga", 0.5, 0.0, 0.2229], ["Ga", 0.6667, 0.3333, 0.2229], ["Ga", 0.8333, 0.6667, 0.2229], ["Ga", 0.8333, 0.1667, 0.2229], ["N", 0.1667, 0.6667, 0.2366], ["N", 0.3333, 1.0, 0.2366], ["N", 0.1667, 0.1667, 0.2366], ["N", 0.3333, 0.5, 0.2366], ["N", 0.5, 0.8333, 0.2366], ["N", 0.5, 0.3333, 0.2366], ["N", 0.6667, 0.6667, 0.2366], ["N", 0.8333, 1.0, 0.2366], ["N", 0.6667, 0.1667, 0.2366], ["N", 0.8333, 0.5, 0.2366], ["N", 0.0, 0.8333, 0.2366], ["N", 1.0, 0.3333, 0.2366], ["H", 0.3333, 1.0, 0.2585], ["H", 0.1667, 0.1667, 0.2585], ["H", 0.3333, 0.5, 0.2585], ["H", 0.5, 0.8333, 0.2585], ["H", 0.6667, 0.6667, 0.2585], ["H", 0.6667, 0.1667, 0.2585], ["H", 0.8333, 0.5, 0.2585], ["H", 0.0, 0.8333, 0.2585], ["H", 1.0, 0.3333, 0.2585], ["O", 0.0291, 0.6065, 0.9089], ["O", 0.6051, 0.1856, 0.863], ["O", 0.7233, 0.3599, 0.6379], ["Zr", 0.7632, 0.319, 0.8401], ["Si", 0.8673, 0.6643, 0.8363], ["Zr", 0.9352, 0.8911, 0.7296], ["O", 0.9118, 0.6955, 0.7484], ["O", 0.73, 0.9017, 0.8051], ["Zr", 0.6343, 0.8586, 0.7251], ["O", 0.1354, 0.4647, 0.6859], ["O", 0.9331, 0.6522, 0.8073], ["O", 0.6562, 0.4707, 0.9102], ["Si", 0.3657, 0.8312, 0.7376], ["Si", 0.3398, 0.0284, 0.815], ["O", 0.6924, 0.3441, 0.805], ["O", 0.2016, 0.6843, 0.7869], ["O", 0.5299, 0.3114, 0.6748], ["Zr", 0.3789, 0.7517, 0.8067], ["O", 0.6957, 0.1482, 0.7651], ["O", 0.0158, 0.2428, 0.9152], ["O", 0.0468, 0.003, 0.9057], ["O", 0.174, 0.9185, 0.8104], ["O", 0.0423, 0.5162, 0.6391], ["O", 0.2701, 0.2464, 0.7587], ["Zr", 0.8675, 0.8562, 0.9369], ["O", 0.8168, 0.9749, 0.7468], ["O", 0.8628, 0.6882, 0.9573], ["Si", 0.8643, 0.2053, 0.9298], ["Si", 0.7965, 0.9771, 0.6548], ["Si", 0.1844, 0.3106, 0.7741], ["O", 0.6597, 0.8334, 0.6399], ["O", 0.1608, 0.8929, 0.639], ["O", 0.9464, 0.9837, 0.6443], ["Zr", 0.6589, 0.5998, 0.8791], ["O", 0.9774, 0.5038, 0.9636], ["O", 0.1999, 0.8232, 0.9565], ["Zr", 0.0652, 0.2834, 0.8319], ["Zr", 0.0543, 0.4387, 0.8942], ["Si", 0.7039, 0.3627, 0.6715], ["O", 0.4863, 0.9274, 0.7126], ["O", 0.4507, 0.9186, 0.9086], ["O", 0.7249, 0.0645, 0.9187], ["Zr", 0.8114, 0.0847, 0.7842], ["O", 0.092, 0.0582, 0.7098], ["Si", 0.8384, 0.6618, 0.6714], ["O", 0.2247, 0.9001, 0.8896], ["O", 0.6972, 0.2348, 0.689], ["O", 0.7111, 0.6672, 0.7827], ["O", 0.7236, 0.847, 0.9608], ["O", 0.3355, 0.395, 0.9216], ["O", 0.3696, 0.4247, 0.6852], ["O", 0.3265, 0.1846, 0.9601], ["O", 0.8025, 0.1128, 0.6413], ["Zr", 0.1254, 0.9883, 0.6687], ["O", 0.3393, 0.1842, 0.9035], ["O", 0.3368, 0.618, 0.959], ["O", 0.4264, 0.9451, 0.8187], ["Zr", 0.2312, 0.7707, 0.9185], ["O", 0.2799, 0.9024, 0.7502], ["O", 0.0633, 0.1189, 0.8474], ["O", 0.0236, 0.1925, 0.784], ["O", 0.8668, 0.1999, 0.9634], ["O", 0.2, 0.4114, 0.8668], ["Zr", 0.0865, 0.7736, 0.7788], ["O", 0.4988, 0.6618, 0.809], ["Si", 0.3273, 0.5745, 0.8701], ["Zr", 0.4277, 0.0784, 0.8845], ["Zr", 0.4959, 0.0838, 0.6864], ["Si", 0.7409, 0.6166, 0.7525], ["O", 0.0258, 0.0284, 0.9601], ["O", 0.5388, 0.9863, 0.9627], ["O", 0.3212, 0.6201, 0.6429], ["O", 0.811, 0.5145, 0.685], ["O", 0.3252, 0.089, 0.847], ["Zr", 0.5956, 0.2576, 0.7671], ["Zr", 0.1125, 0.984, 0.8648], ["O", 0.4775, 0.5878, 0.8745], ["O", 0.7676, 0.7638, 0.9008], ["O", 0.1915, 0.3412, 0.9639], ["O", 0.4101, 0.1403, 0.7893], ["O", 0.2633, 0.6082, 0.9], ["Si", 0.4099, 0.3421, 0.6616], ["O", 0.6609, 0.4518, 0.7496], ["O", 0.4752, 0.1707, 0.7308], ["O", 0.3167, 0.6722, 0.8462], ["O", 0.2994, 0.1957, 0.6452], ["O", 0.7574, 0.9433, 0.6887], ["O", 0.7858, 0.5219, 0.8559], ["O", 0.4781, 0.6812, 0.7034], ["O", 0.8559, 0.3383, 0.9159], ["Zr", 0.1692, 0.1748, 0.9305], ["O", 0.6886, 0.6536, 0.6751], ["O", 0.6696, 0.3731, 0.9617], ["O", 0.9701, 0.3973, 0.8566], ["O", 0.8758, 0.6776, 0.6383], ["O", 0.1549, 0.3466, 0.6392], ["Si", 0.157, 0.4835, 0.6518], ["O", 0.4826, 0.483, 0.9635], ["Zr", 0.2679, 0.0871, 0.7375], ["Zr", 0.5191, 0.6457, 0.6642], ["Si", 0.5711, 0.0318, 0.9304], ["O", 0.973, 0.7924, 0.8563], ["O", 0.4868, 0.0228, 0.6461], ["Si", 0.6635, 0.7346, 0.8073], ["O", 0.5491, 0.1662, 0.9231], ["O", 0.2311, 0.3835, 0.8058], ["O", 0.7113, 0.7179, 0.7303], ["O", 0.2905, 0.0269, 0.6933], ["O", 0.2551, 0.6828, 0.7245], ["O", 0.4779, 0.8163, 0.7591], ["O", 0.7303, 0.6949, 0.8358], ["Si", 0.3374, 0.475, 0.9513], ["Zr", 0.4958, 0.3225, 0.9346], ["O", 0.8513, 0.2052, 0.821], ["Zr", 0.2724, 0.5173, 0.7154], ["Zr", 0.8514, 0.5085, 0.9368], ["O", 0.4849, 0.4722, 0.6381], ["O", 0.1841, 0.4186, 0.7508], ["O", 0.957, 0.8014, 0.6889], ["O", 0.0814, 0.947, 0.7593]]}, "definitions": "The barrier for holes is the channel's valence edge less the insulator's, and that for electrons is the insulator's conduction edge less the channel's. By our own rule, the glass's valence edge passes over one filled level for every 20 anions, which in oxides usually puts it 0.2 to 0.7 eV under the highest, and with nitrogen can put it further. Its conduction edge passes over up to as many empty levels that are spread over fewer than ten atoms.", "notes_on_the_results": {"known_limit": "Against 12 measured cases on GaN and SiC, ten of this method's conduction edges were within about 0.8 eV, as often high as low. MgO's was about 3 eV too low, and that of an oxide of Al and Ti 1.5 eV too high. So a change in the barrier for electrons between insulators was no better than predicting none. "}, "run_times": ["r²SCAN and HSE06 on the channel's crystal (4 atoms): 11 s on 16 vCPUs (Intel Xeon).", "melt, quench and vibrations of the glass with PET-MAD, 6 runs (105 atoms): 1,181 to 1,304 s each on 4 vCPUs (Intel Xeon).", "r²SCAN relaxation of the glass in the DFT code, 6 runs (105 atoms): 92 to 478 s each on 16 vCPUs (AMD EPYC, Intel Xeon).", "levels of the glass in the DFT code, once with HSE06 and twice with dielectric-dependent PBE0, 6 runs (105 atoms): 206 to 408 s each on 16 vCPUs (AMD EPYC, Intel Xeon).", "melt and quench of the insulator on the channel with PET-MAD, 10 runs (288 atoms): 1,072 to 1,802 s each on 16 vCPUs (AMD EPYC).", "r²SCAN relaxation of the stack in the DFT code, 10 runs (378 atoms): 328 to 845 s each on 16 vCPUs (AMD EPYC, Intel Xeon)."]}